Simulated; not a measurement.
{"formula": "EuICl", "space_group": "Pnma", "property": "electric field gradients and quadrupole couplings", "method": {"name": "r²SCAN+rVV10", "program": "dft", "known_error": "In our tests on 74 crystals, none a known magnet or with a U, 83 quadrupole couplings lay typically 10% from the measured ones, but small ones can be far off, and in four salts with nearly degenerate d orbitals Fe's Mössbauer splittings were mostly 1.6 to 3 times too large."}, "notes": ["The gradients are for atoms at rest. Vzz is the tensor's principal value of largest size. A coupling is the size of eQVzz/h, for the isotope's tabulated quadrupole moment Q (Stone, IAEA, INDC(NDS)-0833, 2021).", "Spin–orbit coupling is left out, which can move the gradients at and beside Eu and I. In our tests it moved some heavy elements' by next to nothing, and Bi's in Bi₂Se₃ by over half.", "We haven't compared a gradient at Eu with measurement, so the known error doesn't cover it.", "The gradients are those of the magnetic state, whose order, uneven filling of the orbitals or slight distortion can give a site a gradient or an asymmetry that the structure's symmetry forbids. Where it makes a site's atoms differ, the largest is given. An NQR line leaves out the hyperfine field of that order, which would split it.", "The remaining notes are on the crystal's structure and ground state.", "r²SCAN can make the volume of a compound of divalent Eu 5% too small.", "r²SCAN puts europium's filled 4f states too high, so the real gap may be much wider than r²SCAN's.", "With spin–orbit coupling a gap in r²SCAN+rVV10 is usually too narrow, so it needn't be nearer the real one than the gap without.", "r²SCAN+rVV10 can choose the wrong magnetic order, or give one to a crystal that really has none."], "values": {"sites": {"Eu": {"Vzz_1e21_V_per_m2": 2.79, "asymmetry": 0.11, "isotope": "151Eu", "quadrupole_coupling_size_MHz": 60.9, "highest_NQR_line_MHz": 18.2}, "I": {"Vzz_1e21_V_per_m2": -8.4, "asymmetry": 0.06, "isotope": "127I", "quadrupole_coupling_size_MHz": 140, "highest_NQR_line_MHz": 41.9}, "Cl": {"Vzz_1e21_V_per_m2": 1.69, "asymmetry": 0.36, "Vzz_axis": "at 52° to its shortest bond (to Eu)", "isotope": "35Cl", "quadrupole_coupling_size_MHz": 3.35, "highest_NQR_line_MHz": 1.71}}}, "structure": {"cell": {"a": 8.128, "b": 4.646, "c": 9.375}, "sites": [["Eu", "4c", 0.2165, 0.25, 0.1227], ["I", "4c", 0.4741, 0.25, 0.8312], ["Cl", "4c", 0.3566, 0.25, 0.4359]], "relaxed_in": "r²SCAN+rVV10", "starting_structure": "a calculated one from the Materials Project"}, "ground_state": {"method": "r²SCAN+rVV10", "program": "dft", "energy_above_hull_meV_per_atom": 0, "magnetic_order": "ferromagnetic"}, "notes_on_the_results": {"notes": ["By Löwdin's projections, Cl's p orbital along the axis of Vzz holds 1.80 electrons, and the two across it 1.83 each on average. These counts move charge from anions to cations, so they compare only between sites with like neighbours, and to about 0.03 electron. In our tests an imbalance of under 0.2 electron followed the gradient poorly."]}, "run_times": {"this_property": ["r²SCAN+rVV10 single point with electric field gradients (12 atoms, 112 k-points, spin-polarised): 54 s on 16 vCPUs (Intel Xeon).", "r²SCAN+rVV10 single point (12 atoms, 112 k-points, spin-polarised): 71 s on 16 vCPUs (Intel Xeon).", "Together these used 33 vCPU-minutes."]}}